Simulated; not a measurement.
{"formula": "CuZn2AlS4", "space_group": "I-42m", "property": "Seebeck coefficient against doping and temperature", "of": {"carriers": "electrons"}, "method": {"name": "Boltzmann equation at a constant relaxation time, on HSE06's bands with spin–orbit coupling, as our own script fitted them to its levels and r²SCAN's", "program": "The DFT code and BoltzTraP2 26.3.1"}, "notes": ["BoltzTraP2 interpolated the bands from 149 k-points that symmetry leaves distinct, and misses further points near the edges by about 2 meV.", "Each mass is that of one parabolic band with as many electrons and the same conductivity or Seebeck coefficient.", "The values without an axis are for grains of all orientations side by side.", "While one sign of carrier conducts, the coefficient depends on how the relaxation time changes with energy, and not on its length. The second set of values has scattering in proportion to the density of states, which in doped crystals missed measurements by more, nearly always falling short, and sometimes had the wrong sign.", "Doping only moves the Fermi level in the static crystal's bands, which is crude at 10²¹ per cm³. Phonon drag and polarons are left out, and whether the crystal can be so doped or so heated isn't calculated.", "The remaining notes are on the crystal's structure and ground state.", "r²SCAN puts Cu's and Ag's filled d levels too high, so such a compound's gap is typically 0.6 to 1.1 eV too narrow, and can close."], "caution": "Some of these results are doubtful; see the notes after them.", "values": {"net_doping_per_cm3": [1e+18, 1e+19, 1e+20, 1e+21], "seebeck_coefficient_microvolt_per_K": {"300 K": [-302, -127, -33, null], "600 K": [-392, -203, -68, null], "900 K": [-449, -256, -107, null]}, "seebeck_coefficient_with_scattering_by_density_of_states_microvolt_per_K": {"300 K": [-252, -90, -15, null], "600 K": [-340, -155, -29, null], "900 K": [-390, -199, -44, null]}, "seebeck_coefficient_by_axis_microvolt_per_K": {"a": {"300 K": [-302, -127, -34, null], "600 K": [-392, -203, -68, null], "900 K": [-450, -257, -108, null]}, "c": {"300 K": [-301, -126, -32, null], "600 K": [-391, -202, -66, null], "900 K": [-448, -255, -106, null]}}, "conductivity_over_relaxation_time_1e18_per_ohm_m_s": {"300 K": [0.12, 1.2, 10, null], "600 K": [0.12, 1.1, 9.8, null], "900 K": [0.11, 1.1, 9.4, null]}, "conductivity_over_relaxation_time_by_axis_1e18_per_ohm_m_s": {"a": {"300 K": [0.12, 1.2, 10, null], "600 K": [0.12, 1.1, 9.9, null], "900 K": [0.11, 1.1, 9.6, null]}, "c": {"300 K": [0.12, 1.2, 9.8, null], "600 K": [0.12, 1.1, 9.5, null], "900 K": [0.11, 1.1, 9.2, null]}}, "fermi_level_above_the_conduction_band_bottom_eV": {"300 K": [-0.02, 0.07, 0.31, null], "600 K": [-0.1, 0.04, 0.31, null], "900 K": [-0.21, -0.02, 0.28, null]}, "conductivity_mass_in_electron_masses": {"300 K": [0.23, 0.24, 0.28, null], "600 K": [0.24, 0.25, 0.29, null], "900 K": [0.26, 0.26, 0.3, null]}, "seebeck_mass_in_electron_masses": {"300 K": [0.22, 0.22, 0.24, null], "600 K": [0.23, 0.23, 0.25, null], "900 K": [0.24, 0.24, 0.28, null]}, "highest_power_factor_over_relaxation_time_1e10_W_per_m_K2_s": {"300 K": 1.9, "600 K": 6.9, "900 K": 19}, "doping_at_that_power_factor_per_cm3": {"300 K": 1e+19, "600 K": 3e+20, "900 K": 3e+20}, "seebeck_coefficient_at_that_power_factor_microvolt_per_K": {"300 K": -129, "600 K": -58, "900 K": -91}, "with_a_coefficient_of_at_least_100_microvolt_per_K": {"highest_power_factor_over_relaxation_time_1e10_W_per_m_K2_s": {"600 K": 5.3, "900 K": 11}, "doping_at_that_power_factor_per_cm3": {"600 K": 3e+19, "900 K": 1e+20}, "seebeck_coefficient_at_that_power_factor_microvolt_per_K": {"600 K": -135, "900 K": -101}}, "gap_of_these_bands_eV": 3.08}, "structure": {"cell": {"a": 5.343, "c": 10.63}, "sites": [["Cu", "2a", 0, 0, 0], ["Zn", "4d", 0, 0.5, 0.25], ["Al", "2b", 0, 0, 0.5], ["S", "8i", 0.2463, 0.2463, 0.3786]], "relaxed_in": "r²SCAN", "starting_structure": "a calculated one, made by putting other elements into a structure from the Materials Project or the Crystallography Open Database and relaxing it with the learned potential PET-OMat"}, "ground_state": {"method": "r²SCAN", "program": "dft", "energy_above_hull_meV_per_atom": 1, "magnetic_order": "none"}, "notes_on_the_results": {"notes": ["The bands are r²SCAN's, corrected by a fit to HSE06's own levels at 56 k-points. Near the edges the fit misses a point that is left out of it by about 4 meV, on average.", "The bands have a gap of 3.08 eV, against a gap of 2.19 eV in r²SCAN with spin–orbit coupling.", "Within 0.3 eV of their bottom, the conduction bands have minima at Γ (one valley).", "A null Seebeck coefficient at one doping is where the Fermi level would lie over 0.5 eV beyond the gap, which wasn't calculated.", "The highest power factor is sought among the dopings of 10¹⁷ to 10²¹ per cm³ that give the coefficient the carriers' own sign, and leave the Fermi level within 0.5 eV of the gap. At 600 and 900 K it is still rising at one of those limits. At 600 and 900 K its coefficient is under 100 μV/K in size, so the carriers' own conduction of heat would leave a poor thermoelectric."], "on_the_method": {"known_error": "In our only tests with gaps over 1 eV in r²SCAN, on three oxides and TiCoSb, whose gaps reach 2.2 eV, it fell short of all 14 measured coefficients, typically by a third."}}, "run_times": {"this_property": ["r²SCAN+SOC single point with band energies, 4 runs (8 atoms, 75 k-points): from 10 s (bands at 28 k-points) to 18 s (bands at 73 k-points) on 16 vCPUs (AMD EPYC), summing to 51 s.", "r²SCAN+SOC single point with band energies, 2 runs (8 atoms, 75 k-points): 17 s (bands at 8 k-points) and 23 s (bands at 13 k-points) on 4 vCPUs (AMD EPYC).", "Gaussian-process model of a hybrid's correction to the bands, 3 runs: 1 to 2 s each on 4 vCPUs, summing to 4 s.", "HSE06+SOC single point with band energies, 2 runs (8 atoms, 32 k-points, light settings): 1.7 min (bands at 20 k-points) and 2.6 min (bands at 28 k-points) on 16 vCPUs (AMD EPYC).", "BoltzTraP2, band interpolation and Boltzmann transport (8 atoms, 12 bands, 149 irreducible k-points): 5 s on 4 vCPUs (AMD EPYC).", "BoltzTraP2, band interpolation and search for valleys (8 atoms, 12 bands, 149 irreducible k-points): 3 s on 4 vCPUs (AMD EPYC).", "Together these used 86 vCPU-minutes."]}}